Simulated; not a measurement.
{"fragment": "MoBr4", "formula": "MoBr4", "covered_by": "B*, 26 in the cell, or 23.2 a nm²", "face": "Mo(110)", "about": "Part of a network of reactions for the thermal atomic layer deposition of Mo on itself. The slab was cut from the crystal at rev-vdW-DF2's lattice (a = 3.149 Å), and is 6.7 Å thick, with its lowest 50% of atoms held. In rev-vdW-DF2's tests of this slab with Cl, CO and an adatom, a finer k-mesh than the energies' moved an energy of adsorption by up to 0.03 eV (1.5%), a wider cell (where the site was the same) by 0.02 eV (0.8%), and more held layers by 0.02 eV (0.9%), where the percentages are of those energies' mean size. ", "method": "Plane-wave PAW DFT in our DFT code. rev-vdW-DF2 made the structures and vibrations, from starts that learned potentials proposed, and r²SCAN+rVV10, optB88-vdW and RPBE are single points on those structures. optB88-vdW is close kin to rev-vdW-DF2, so their agreement shows little. RPBE has no dispersion, so it binds large fragments too weakly, to the slab and to each other. A star marks what is adsorbed. Energies are electronic, with no zero-point energy unless they say so. PET-MAD ran with D3 dispersion. The slab is Mo64, with its lowest 32 atoms held, in a cell of 1.12 nm² by 27.5 Å, with a dipole correction. Its k-mesh is 2×2 shifted for structures and 3×3 for energies, which are extrapolated from a Gaussian smearing of 0.2 eV. Each energy had a search for lower electronic states. rev-vdW-DF2's also tested for a magnet, and the other methods have spin only where it found one. In a bond or a structure the slab's atoms are marked (s) and the layer's (l), and z is from the slab's highest atom under the layer alone. Atoms count as bonded within 1.22 times the sum of their covalent radii plus 0.1 Å, and hollows of different stacking aren't told apart. Wavenumbers are with the slab held still, so by the reduced mass the stretch of a bond to one of its atoms is too low, by up to about half where that atom is much the lighter. The layer is held still too, so the stretch of a heavy atom's bond to one of its light atoms can be several times too low. The layer serves as the surface. Its atoms stay near their places in the lowest arrangement found in which all touch the slab, and none of the slab's moves by over about 1.8 Å. Each energy is taken against that layer alone. Whatever the equation names is added to the whole layer. Whether such a layer would form, or last at a process's temperature, isn't tested here.", "the_layer_alone_in_rev-vdW-DF2": {"copies_by_their_bonds": {"B to 3 Mo": 22, "B to 4 Mo": 4}, "contacts_of_bonding_length_between_copies": {"B–B": 40}}, "known_errors": ["Against 9 binding energies of H, O and small molecules on Ru, Rh and Ir, derived from measurements, the mean absolute error was 0.33 eV (29% of the mean size) in rev-vdW-DF2, 0.49 (43%) in r²SCAN+rVV10, 0.33 (29%) in optB88-vdW and 0.29 (25%) in RPBE. In rev-vdW-DF2, all of them were too strong. RPBE's error is mostly that of NH₃ and two alkanes, which it binds too weakly or not at all. In rev-vdW-DF2, 7 differences between them of over 0.2 eV (0.61 on average) were 25% off, and 100% had the right sign. So rev-vdW-DF2 missed our pass mark (0.2 eV and 25%, with differences under 50% off and 85% right in sign). Trends between faces are barely tested. No measured case had a halogen, a precursor or a large ligand, or was on Mo or a compound.", "In all 26 whole reactions that were checked against tabulated enthalpies (of metal halides, carbonyls and RuO₄), all four methods put the way from the gaseous precursor to the film too far uphill, by a mean 1.6 to 1.9 eV a molecule (47% to 57% of the mean size). Their spread doesn't show this error, and how it's shared among the steps is unknown.", "That check is of clean faces. Among spectators only two values were checked, water's binding among O on Ru and CO's barrier to burning among O on Rh (with 0.44 of a layer, against the measured 0.5), and the mean absolute error was 0.18 eV (20% of the mean size) in rev-vdW-DF2, 0.33 (37%) in r²SCAN+rVV10, 0.18 (21%) in optB88-vdW and 0.27 (30%) in RPBE. These are too few for a pass.", "A lower arrangement may exist. A fragment that is no step's reactant has seldom had such a start.", "Of 161 random states and tops on covered faces, a search twice as long from another seed found one lower by over 0.1 eV for 29 (18%), by 1.12 eV at most, and only a higher one for 25. It found one for 1 of the 2 that had none.", "In 14 random cases with no spin in the narrower cells, VASP's r²SCAN+rVV10 gave the saddles' heights over their two ends within 0.008 eV of this program's on average (1.0% of their mean size), and 0.04 eV at worst."], "search": "The learned potential PET-MAD relaxed 112 starts, and then 96 changes to the lowest. The starts brought the free molecule down onto the layer, so a lower form may lie behind a barrier. Another learned potential relaxed the lowest again, with more starts. DFT relaxed 5 of the proposed structures.", "reaction": "MoBr4(g) → MoBr4*", "its_energy_eV": {"covered": {"rev-vdW-DF2": -0.69, "r²SCAN+rVV10": -0.69, "optB88-vdW": -0.81, "RPBE": 0.41, "range": "1.22 eV, 188% of their mean size (0.12 eV without RPBE)", "signs": "differ, but only by RPBE's"}, "clean": {"rev-vdW-DF2": -6.38, "r²SCAN+rVV10": -6.63, "optB88-vdW": -6.23, "RPBE": -4.08}}, "rise_from_the_clean_face_eV": {"rev-vdW-DF2": 5.69, "r²SCAN+rVV10": 5.94, "optB88-vdW": 5.42, "RPBE": 4.49, "range": "1.45 eV, 27% of their mean size (0.52 eV without RPBE)", "signs": "agree"}, "in_rev-vdW-DF2": {"bonded": "no bond to the slab", "bonded_on_the_clean_face": "Mo to 3 Mo; Br to 3 Mo (×3); Br to 2 Mo", "bonds_to_the_slab_Å": "none, and the nearest contact is 3.13 Å", "own_bonds_Å": {"Mo1–Br2": 2.37, "Mo1–Br3": 2.38, "Mo1–Br4": 2.38, "Mo1–Br5": 2.37}, "bader_charge_e": 0.14, "bader_charges_e": {"Mo1": 1.45, "Br2": -0.32, "Br3": -0.33, "Br4": -0.34, "Br5": -0.32}, "work_function_eV": {"the_layer_alone": 5.95, "with_it": 5.43}, "moment_of_the_cell_μB": 1.74, "wavenumbers_cm-1": "13 14 15 19 29 30 56 61 62 72 74 223 303 309 315", "structure_Å": "Mo1 0.00 0.00 5.17; Br2 2.14 0.90 4.69; Br3 -1.75 1.24 4.14; Br4 -0.33 0.23 7.51; Br5 -0.13 -2.32 4.69"}, "notes": ["MoBr4* is bound differently on the clean face (Mo to 3 Mo; Br to 3 Mo (×3); Br to 2 Mo), so the two faces' values are of unlike states."], "doubts": ["Some of these results are doubtful; see the notes after them."], "notes_on_the_results": {"doubts": ["In rev-vdW-DF2 4 of 6 starts of MoBr4* on the clean face didn't stay as they were. The lowest of those became Mo* + 4 Br*, 1.16 eV below the given state, which may be short-lived.", "On PET-MAD 110 of 112 starts of MoBr4* on the clean face broke up, so it may split as it lands. Its state is only the lowest that stayed whole."]}, "run_times": ["a search for a fragment's layers with the learned potential PET-MAD (90 atoms): 1,291 s on 16 vCPUs (AMD EPYC).", "anneals by molecular dynamics, and relaxations with a learned potential, and not DFT (90 atoms): 108 s on one shared H100.", "relaxations with a learned potential, and not DFT, 2 runs (90 to 95 atoms): 1 to 15 s each on one shared H100.", "rev-vdW-DF2 relaxation of a slab in our DFT code, 9 runs (90 to 95 atoms): 45 to 812 s each on 16 vCPUs (AMD EPYC, Intel Xeon).", "rev-vdW-DF2 single point on a slab in our DFT code, with a search for lower electronic states, 4 runs (90 to 95 atoms): 60 to 412 s each on 16 vCPUs (AMD EPYC, Intel Xeon).", "a search for a fragment's poses with the learned potential PET-MAD (95 atoms): 444 s on 16 vCPUs (Intel Xeon).", "r²SCAN+rVV10 single point on a slab in our DFT code, with a search for lower electronic states, 2 runs (90 to 95 atoms): 189 to 492 s each on 16 vCPUs (AMD EPYC).", "optB88-vdW single point on a slab in our DFT code, with a search for lower electronic states, 2 runs (90 to 95 atoms): 83 to 659 s each on 16 vCPUs (AMD EPYC, Intel Xeon).", "RPBE single point on a slab in our DFT code, with a search for lower electronic states, 2 runs (90 to 95 atoms): 106 to 395 s each on 16 vCPUs (Intel Xeon).", "rev-vdW-DF2 force constants of an adsorbate by finite differences in our DFT code (95 atoms): 1,121 s on 16 vCPUs (AMD EPYC)."]}